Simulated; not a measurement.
{"formula": "Y4Al4O11", "space_group": "P1", "property": "infrared spectrum", "method": {"name": "r²SCAN, from the harmonic vibrations at Γ and the Born charges", "program": "dft", "known_error": "In our tests of r²SCAN on 200 measured infrared and Raman lines of 41 crystals, half of the frequencies were within 1.6% and nine in ten within 7%, soft ones worst, but no intensity was compared with a measurement."}, "notes": ["By symmetry, the optical modes are 54A, seen in both Raman and infrared spectra.", "Only a few kinds of bond are examined in naming a mode's motion, so it may also stretch others.", "The lines are at their harmonic, transverse frequencies. Stability away from Γ wasn't calculated. Intensities are areas, averaged over directions and for a mole of the formula as it's written. A relative one has the largest as 100. Only the main shares of the kinetic energy are given.", "The remaining notes are on the crystal's structure and ground state.", "The gap in r²SCAN is typically 20 to 30% too narrow, by our tests."], "values": {"infrared_active_lines": 54, "strongest_line_cm-1": 443, "its_intensity_km_per_mol": 2171, "total_intensity_km_per_mol": 18206, "highest_polar_longitudinal_frequency_cm-1": 747, "lines": [{"frequency_cm-1": 126, "symmetry": "A", "relative_intensity": 0, "raman_active": true, "kinetic_energy": "Y 91%"}, {"frequency_cm-1": 141, "symmetry": "A", "relative_intensity": 0, "raman_active": true, "kinetic_energy": "Y 92%"}, {"frequency_cm-1": 152, "symmetry": "A", "relative_intensity": 0, "raman_active": true, "kinetic_energy": "Y 96%"}, {"frequency_cm-1": 156, "symmetry": "A", "relative_intensity": 2, "raman_active": true, "kinetic_energy": "Y 82%"}, {"frequency_cm-1": 166, "symmetry": "A", "relative_intensity": 4, "raman_active": true, "kinetic_energy": "Y 84%"}, {"frequency_cm-1": 180, "symmetry": "A", "relative_intensity": 6, "raman_active": true, "kinetic_energy": "Y 91%"}, {"frequency_cm-1": 189, "symmetry": "A", "relative_intensity": 0, "raman_active": true, "kinetic_energy": "Y 85%, O 15%"}, {"frequency_cm-1": 204, "symmetry": "A", "relative_intensity": 7, "raman_active": true, "kinetic_energy": "Y 91%"}, {"frequency_cm-1": 223, "symmetry": "A", "relative_intensity": 57, "raman_active": true, "kinetic_energy": "Y 49%, O 41%"}, {"frequency_cm-1": 227, "symmetry": "A", "relative_intensity": 7, "raman_active": true, "kinetic_energy": "Y 82%, O 17%"}, {"frequency_cm-1": 235, "symmetry": "A", "relative_intensity": 77, "raman_active": true, "kinetic_energy": "O 45%, Y 40%"}, {"frequency_cm-1": 243, "symmetry": "A", "relative_intensity": 22, "raman_active": true, "kinetic_energy": "O 60%, Al 24%, Y 16%"}, {"frequency_cm-1": 247, "symmetry": "A", "relative_intensity": 13, "raman_active": true, "kinetic_energy": "Al 41%, O 36%, Y 22%"}, {"frequency_cm-1": 252, "symmetry": "A", "relative_intensity": 45, "raman_active": true, "kinetic_energy": "O 57%, Al 23%, Y 20%"}, {"frequency_cm-1": 262, "symmetry": "A", "relative_intensity": 0, "raman_active": true, "kinetic_energy": "O 66%, Al 22%"}, {"frequency_cm-1": 271, "symmetry": "A", "relative_intensity": 0, "raman_active": true, "kinetic_energy": "O 91%"}, {"frequency_cm-1": 289, "symmetry": "A", "relative_intensity": 5, "raman_active": true, "kinetic_energy": "O 78%, Al 15%"}, {"frequency_cm-1": 310, "symmetry": "A", "relative_intensity": 51, "raman_active": true, "kinetic_energy": "O 59%, Al 39%"}, {"frequency_cm-1": 330, "symmetry": "A", "relative_intensity": 9, "raman_active": true, "kinetic_energy": "O 85%"}, {"frequency_cm-1": 346, "symmetry": "A", "relative_intensity": 2, "raman_active": true, "kinetic_energy": "Al 52%, O 47%"}, {"frequency_cm-1": 356, "symmetry": "A", "relative_intensity": 3, "raman_active": true, "kinetic_energy": "O 67%, Al 27%"}, {"frequency_cm-1": 364, "symmetry": "A", "relative_intensity": 24, "raman_active": true, "kinetic_energy": "O 63%, Al 35%"}, {"frequency_cm-1": 370, "symmetry": "A", "relative_intensity": 5, "raman_active": true, "kinetic_energy": "O 75%, Al 23%"}, {"frequency_cm-1": 381, "symmetry": "A", "relative_intensity": 8, "raman_active": true, "kinetic_energy": "O 68%, Al 28%"}, {"frequency_cm-1": 391, "symmetry": "A", "relative_intensity": 0, "raman_active": true, "kinetic_energy": "O 86%"}, {"frequency_cm-1": 393, "symmetry": "A", "relative_intensity": 5, "raman_active": true, "kinetic_energy": "O 89%"}, {"frequency_cm-1": 406, "symmetry": "A", "relative_intensity": 7, "raman_active": true, "kinetic_energy": "O 89%"}, {"frequency_cm-1": 409, "symmetry": "A", "relative_intensity": 3, "raman_active": true, "kinetic_energy": "O 81%"}, {"frequency_cm-1": 414, "symmetry": "A", "relative_intensity": 2, "raman_active": true, "kinetic_energy": "O 66%, Al 30%"}, {"frequency_cm-1": 434, "symmetry": "A", "relative_intensity": 69, "raman_active": true, "kinetic_energy": "O 51%, Al 47%", "motion": "stretches Al–O"}, {"frequency_cm-1": 436, "symmetry": "A", "relative_intensity": 56, "raman_active": true, "kinetic_energy": "Al 56%, O 43%"}, {"frequency_cm-1": 443, "symmetry": "A", "relative_intensity": 100, "raman_active": true, "kinetic_energy": "Al 54%, O 46%", "motion": "stretches Al–O"}, {"frequency_cm-1": 449, "symmetry": "A", "relative_intensity": 35, "raman_active": true, "kinetic_energy": "O 50%, Al 49%", "motion": "stretches Al–O"}, {"frequency_cm-1": 465, "symmetry": "A", "relative_intensity": 4, "raman_active": true, "kinetic_energy": "O 91%", "motion": "stretches Al–O"}, {"frequency_cm-1": 466, "symmetry": "A", "relative_intensity": 39, "raman_active": true, "kinetic_energy": "O 52%, Al 48%", "motion": "stretches Al–O"}, {"frequency_cm-1": 473, "symmetry": "A", "relative_intensity": 4, "raman_active": true, "kinetic_energy": "O 95%", "motion": "stretches Al–O"}, {"frequency_cm-1": 483, "symmetry": "A", "relative_intensity": 17, "raman_active": true, "kinetic_energy": "Al 54%, O 45%", "motion": "stretches Al–O"}, {"frequency_cm-1": 487, "symmetry": "A", "relative_intensity": 16, "raman_active": true, "kinetic_energy": "Al 66%, O 33%", "motion": "stretches Al–O"}, {"frequency_cm-1": 497, "symmetry": "A", "relative_intensity": 20, "raman_active": true, "kinetic_energy": "Al 59%, O 41%", "motion": "stretches Al–O"}, {"frequency_cm-1": 501, "symmetry": "A", "relative_intensity": 24, "raman_active": true, "kinetic_energy": "O 72%, Al 27%", "motion": "stretches Al–O"}, {"frequency_cm-1": 511, "symmetry": "A", "relative_intensity": 9, "raman_active": true, "kinetic_energy": "O 88%", "motion": "stretches Al–O"}, {"frequency_cm-1": 540, "symmetry": "A", "relative_intensity": 0, "raman_active": true, "kinetic_energy": "O 94%"}, {"frequency_cm-1": 547, "symmetry": "A", "relative_intensity": 3, "raman_active": true, "kinetic_energy": "Al 52%, O 43%", "motion": "stretches Al–O"}, {"frequency_cm-1": 555, "symmetry": "A", "relative_intensity": 7, "raman_active": true, "kinetic_energy": "O 88%"}, {"frequency_cm-1": 566, "symmetry": "A", "relative_intensity": 0, "raman_active": true, "kinetic_energy": "O 53%, Al 42%"}, {"frequency_cm-1": 608, "symmetry": "A", "relative_intensity": 2, "raman_active": true, "kinetic_energy": "O 89%", "motion": "stretches Al–O"}, {"frequency_cm-1": 613, "symmetry": "A", "relative_intensity": 10, "raman_active": true, "kinetic_energy": "O 79%, Al 21%", "motion": "stretches Al–O"}, {"frequency_cm-1": 620, "symmetry": "A", "relative_intensity": 16, "raman_active": true, "kinetic_energy": "O 81%, Al 19%", "motion": "stretches Al–O"}, {"frequency_cm-1": 627, "symmetry": "A", "relative_intensity": 13, "raman_active": true, "kinetic_energy": "O 93%", "motion": "stretches Al–O"}, {"frequency_cm-1": 649, "symmetry": "A", "relative_intensity": 6, "raman_active": true, "kinetic_energy": "O 94%", "motion": "stretches Al–O"}, {"frequency_cm-1": 657, "symmetry": "A", "relative_intensity": 9, "raman_active": true, "kinetic_energy": "O 80%, Al 20%", "motion": "stretches Al–O"}, {"frequency_cm-1": 672, "symmetry": "A", "relative_intensity": 1, "raman_active": true, "kinetic_energy": "O 92%", "motion": "stretches Al–O"}, {"frequency_cm-1": 686, "symmetry": "A", "relative_intensity": 5, "raman_active": true, "kinetic_energy": "O 99%", "motion": "stretches Al–O"}, {"frequency_cm-1": 730, "symmetry": "A", "relative_intensity": 0, "raman_active": true, "kinetic_energy": "O 100%", "motion": "stretches Al–O"}]}, "structure": {"cell": {"a": 5.183, "b": 5.309, "c": 7.375, "alpha": 89.96, "beta": 89.92, "gamma": 89.84}, "sites": [["Y", "1a", 0, 0, 0], ["Y", "1a", 0.0222, 0.1017, 0.5], ["Y", "1a", 0.4956, 0.6001, 0.5039], ["Y", "1a", 0.5221, 0.4998, 0.0019], ["Al", "1a", 0.0102, 0.5513, 0.2509], ["Al", "1a", 0.0111, 0.5493, 0.7503], ["Al", "1a", 0.5112, 0.0492, 0.751], ["Al", "1a", 0.5113, 0.0505, 0.2516], ["O", "1a", 0.0941, 0.5709, 0.0002], ["O", "1a", 0.2194, 0.8424, 0.294], ["O", "1a", 0.2186, 0.8432, 0.707], ["O", "1a", 0.3032, 0.3432, 0.2966], ["O", "1a", 0.4267, 0.0738, 0], ["O", "1a", 0.5908, 0.0321, 0.5018], ["O", "1a", 0.7177, 0.7579, 0.7944], ["O", "1a", 0.7194, 0.7603, 0.2058], ["O", "1a", 0.8018, 0.2588, 0.7934], ["O", "1a", 0.8037, 0.2583, 0.2066], ["O", "1a", 0.9266, 0.531, 0.5004]], "relaxed_in": "r²SCAN", "starting_structure": "a calculated one from the Open Quantum Materials Database"}, "ground_state": {"method": "r²SCAN", "program": "dft", "energy_above_hull_meV_per_atom": 82, "magnetic_order": "none"}, "notes_on_the_results": {"notes": ["The Born charges, as means over directions and each element's atoms, are 3.82 for Y, 2.91 for Al and −2.45 for O. A line's dipole needn't follow from the mean Born charges, since their principal values run from 2.15 to 3.50 for Al and from −3.79 to −1.72 for O."]}, "run_times": {"this_property": ["r²SCAN DFPT Γ-point phonons, permittivity and Born charges with their ground state (19 atoms, 72 k-points, further k-points of its own for the field's response): 58 s on 16 vCPUs (AMD EPYC)."]}}